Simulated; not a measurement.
{"formula": "Rh3Ge", "space_group": "I4/mcm", "property": "relaxed structure and formation energy", "method": {"name": "r²SCAN", "program": "dft", "known_error": "On alloys and other crystals with few anions or none in our tests, it missed measured formation enthalpies by 0.05 eV per atom and volumes by 1.5% on average. Its competing phases and elements may have used any of our builds. Put on one zero, their energies agreed within 0.13 meV per atom in nine of ten, but about one magnetic run in fifty ended in another state."}, "notes": ["A learned potential took the relaxation's first steps, and DFT finished it. No distortion of lower symmetry was looked for, except any that an order of spins or orbitals brings, so the crystal may be unstable against one.", "The hull is built from a list of measured and predicted phases of these elements, in the same method. Most of those were relaxed by a learned potential and then loosely by DFT, which in a few left the potential's cell as it was.", "In our tests the cohesive energies of 22 transition metals missed by 0.4 eV per atom on average, and a compound carries its elements' errors in proportion.", "The states at the Fermi level are averaged over about 0.1 eV.", "A label such as Rh1 counts that element's sites, in the structure's order.", "The formation energy is relative to fcc Rh and diamond Ge."], "values": {"formation_energy_eV_per_atom": -0.31, "energy_above_hull_meV_per_atom": 41, "cohesive_energy_eV_per_atom": 5.36, "band_gap_eV": 0.0, "states_at_fermi_level_per_eV_per_atom": 0.82, "unenhanced_sommerfeld_coefficient_mJ_per_K2_per_mol_of_atoms": 1.93, "density_g_per_cm3": 11.39, "volume_Å3_per_atom": 13.9, "magnetic_order": "none", "dimensions_of_bonding": 3, "is_polar": false, "nearest_neighbours_Å": {"Rh–Ge": 2.47}, "neighbours": {"Rh1": "4 Ge at 2.61 Å and 8 Rh at 2.79 Å [distorted cuboctahedron]", "Rh2": "4 Ge (2 at 2.47 and 2 at 3.08 Å) and 9 Rh (4 at 2.69, 1 at 2.76 and 4 at 2.79 Å)", "Ge": "12 Rh (4 at 2.47, 4 at 2.61 and 4 at 3.08 Å) [distorted cuboctahedron]"}, "shortest_distances_of_other_pairs_Å": {"Ge–Ge": 3.69}, "lowest_mixture_of_other_formulas": [{"formula": "Rh2Ge", "space_group": "Pnma", "share_of_atoms": 0.75, "formation_energy_eV_per_atom": -0.468, "structure_is_from": "the Materials Project"}, {"formula": "Rh", "share_of_atoms": 0.25}], "energy_above_that_mixture_meV_per_atom": 41}, "structure": {"cell": {"a": 5.212, "c": 8.187}, "sites": [["Rh", "4a", 0, 0, 0.25], ["Rh", "8h", 0.1872, 0.6872, 0], ["Ge", "4b", 0, 0.5, 0.25]], "relaxed_in": "r²SCAN", "before_relaxation": {"source": "a calculated one from the Open Quantum Materials Database", "space_group": "I4/mcm", "cell": {"a": 5.26, "c": 8.276}, "sites": [["Rh", "4a", 0, 0, 0.25], ["Rh", "8h", 0.1876, 0.6876, 0], ["Ge", "4b", 0, 0.5, 0.25]]}}, "notes_on_the_results": {"notes": ["Learned potentials relaxed some other structures of this formula and put them higher, and DFT didn't calculate them. The nearest are in space groups P6_3/mmc and I4/mmm, and are estimated to lie about 80 and 80 meV per atom higher.", "The relaxed crystal is itself among the listed phases, one from OQMD.", "No lower state came from starting with parallel or opposed spins."]}, "run_times": {"relaxation_and_ground_state": ["The learned potential PET-MAD, first guess at the structure, which DFT may not use (8 atoms): 13 s on 4 vCPUs (AMD EPYC).", "r²SCAN single point, 10 runs: from 6 s (8 atoms, 300 k-points, light settings) to 23 s (16 atoms, 150 k-points, spin-polarised, light settings) on 4 vCPUs (AMD EPYC), summing to 2.0 min.", "r²SCAN single point, 2 runs (spin-polarised, light settings): 7 s (16 atoms, 150 k-points) and 11 s (8 atoms, 7×7×7 k-mesh) on 16 vCPUs (AMD EPYC).", "r²SCAN relaxation (8 atoms, 7×7×7 k-mesh, 6 steps): 16 s on 4 vCPUs (AMD EPYC).", "r²SCAN single point with band energies (8 atoms, 432 k-points, bands at 200 k-points): 15 s on 4 vCPUs (AMD EPYC).", "Together these used 16 vCPU-minutes."]}}